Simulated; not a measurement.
{"formula": "Ag2CoPdF6", "space_group": "P-1", "property": "orbital make-up of the electronic states", "method": {"name": "r²SCAN+U (U = 2.3 eV on Co), with Löwdin's projections of the states", "program": "our DFT code", "known_error": "In our tests on eleven compounds of Cr to Ni, VASP's U, which acts on other orbitals than our DFT code's, gave the d states 1 to 9 points more of the valence edge, in one made the lowest empty state another band's, and moved the d states' centre up by up to 0.4 eV and the anion's p down by up to 0.6 in the five where those were compared, while another choice of orbitals often changes a share by 10 to 60% of itself."}, "notes": ["Our DFT code projects the states on free atoms' orbitals, made orthogonal by Löwdin's method, and our own script averages over energy, so counts and shares are approximate.", "A shell's centre is the mean energy of the middle 80% of its filled states, over all its element's atoms, and its marks are the means around their 10% and 90% points. Its count includes its share of the bonds, so a formally empty shell has one too.", "What a shell has below the lowest energy that is counted, as in the 2s bands of N, O and F, is left out, so its count can be short.", "Energies are from the valence-band top, and states are counted down to −12 eV. A shell may have gaps between its marks, so its centre is a mean and needn't be a level. Weight in a distant band can pull a mark far out, and the centre too.", "The U lowers the filled states of the shell that it acts on and raises the empty ones, so these figures depend on its size.", "The shares of the highest filled and the lowest empty state are means over any states that are degenerate with them. Those within 0.3 eV can differ, since a flatter band nearby can outweigh that state.", "The rest of the states lies in shells that aren't named, such as most elements' outer s, or in no orbital, as between the atoms. Most metals' empty p shells aren't projected on, so their neighbours' counts and shares take in part of that weight.", "The remaining notes are on the crystal's structure and ground state.", "In our tests on five chlorides and bromides, the gap in r²SCAN with a U was up to 1.5 eV too narrow. We have tested no fluoride, whose gap may be several eV too narrow.", "r²SCAN+U can choose the wrong magnetic order, or give one to a crystal that really has none."], "caution": "The crystal's structure or ground state is in some doubt; see the notes after the results.", "values": {"filled_shells": {"Ag 4d": {"electrons_per_atom": 9.9, "centre_eV": -1.32, "lower_mark_eV": -2.9, "upper_mark_eV": -0.6}, "Co 3d": {"electrons_per_atom": 7.1, "centre_eV": -2.5, "lower_mark_eV": -5.8, "upper_mark_eV": -0.4}, "Pd 4d": {"electrons_per_atom": 8.4, "centre_eV": -2.07, "lower_mark_eV": -6.2, "upper_mark_eV": -0.5}, "F 2p": {"electrons_per_atom": 5.7, "centre_eV": -4.45, "lower_mark_eV": -6.4, "upper_mark_eV": -1.8}}, "shares_within_0.3_eV_of_the_valence_band_top_percent": {"Ag 4d": 41, "Pd 4d": 25, "F 2p": 17, "Co 3d": 14, "the rest": 3}, "shares_within_0.3_eV_of_the_conduction_band_bottom_percent": {"Pd 4d": 59, "F 2p": 31, "Co 3d": 2, "Ag 4d": 1, "the rest": 7}, "shares_of_the_highest_filled_state_percent": {"Ag 4d": 40, "Pd 4d": 26, "F 2p": 19, "Co 3d": 11, "the rest": 4}, "shares_of_the_lowest_empty_state_percent": {"Pd 4d": 60, "F 2p": 29, "Ag 4d": 1, "the rest": 10}}, "structure": {"cell": {"a": 4.713, "b": 5.476, "c": 5.884, "alpha": 64.19, "beta": 76.5, "gamma": 88.91}, "sites": [["Ag", "2i", 0.2644, 0.7221, 0.5363], ["Co", "1a", 0, 0, 0], ["Pd", "1e", 0.5, 0.5, 0], ["F", "2i", 0.1347, 0.6079, 0.1623], ["F", "2i", 0.2366, 0.1265, 0.6356], ["F", "2i", 0.3029, 0.1384, 0.1171]], "relaxed_in": "r²SCAN+U (U = 2.3 eV on Co)", "starting_structure": "a calculated one from the Alexandria database"}, "ground_state": {"method": "r²SCAN+U", "program": "our DFT code", "energy_above_hull_meV_per_atom": 21, "magnetic_order": "antiferromagnetic", "kind_of_order_is_decided_in_this_method": false}, "notes_on_the_results": {"notes": ["The remaining notes are on the crystal's structure and ground state.", "The magnetic order is undecided, since the lowest states are too close to rank with confidence.", "The electrons with a U may settle in several states, and this is the lowest that a search found in this cell."]}, "run_times": {"this_property": ["Our DFT code, r²SCAN+U single point with density of states (20 atoms, 90 k-points, 720-point k-mesh for the density of states, spin-polarised): 1.8 min on 16 vCPUs (AMD EPYC)."]}}